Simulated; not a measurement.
{"formula": "C15H17BrN2O4", "space_group": "P2_1", "property": "spin–orbit splittings at the band edges", "method": {"name": "r²SCAN with spin–orbit coupling", "program": "dft", "known_error": "In our tests on 11 semiconductors with no atom heavier than tellurium, r²SCAN's split-off energies were typically 5% under the measured ones (in Carrier and Wei, arXiv:cond-mat/0403409), while its gaps are usually too narrow, and its spin splittings have had only one test against measurement (Sakano et al., arXiv:1205.3005)."}, "notes": ["The bands, and so the gap, were made self-consistent with spin–orbit coupling, with no atom moved.", "Coordinates of k are in the reciprocal axes of the conventional cell.", "The remaining notes are on the crystal's structure and ground state.", "In a crystal of molecules, the gap in r²SCAN+rVV10 was typically 35 to 45% narrower than by G₀W₀ in our tests."], "structure": {"cell": {"a": 6.506, "b": 8.996, "c": 13.452, "beta": 106.17}, "sites": [["C", "2a", 0.0137, 0, 0.0294], ["C", "2a", 0.0721, 0.589, 0.8102], ["C", "2a", 0.0507, 0.9026, 0.4822], ["C", "2a", 0.0625, 0.0925, 0.1158], ["C", "2a", 0.1423, 0.9984, 0.9623], ["C", "2a", 0.1973, 0.0253, 0.5361], ["C", "2a", 0.2238, 0.7652, 0.7199], ["C", "2a", 0.2405, 0.186, 0.1337], ["C", "2a", 0.2244, 0.7528, 0.235], ["C", "2a", 0.3202, 0.0912, 0.9808], ["C", "2a", 0.2984, 0.6059, 0.2862], ["C", "2a", 0.3505, 0.9762, 0.6393], ["C", "2a", 0.3682, 0.1855, 0.0663], ["C", "2a", 0.3951, 0.223, 0.7296], ["C", "2a", 0.425, 0.8272, 0.221], ["H", "2a", 0.0062, 0.0282, 0.2605], ["H", "2a", 0.0515, 0.4408, 0.5919], ["H", "2a", 0.0541, 0.37, 0.4705], ["H", "2a", 0.1249, 0.4275, 0.9853], ["H", "2a", 0.1024, 0.9253, 0.8957], ["H", "2a", 0.1077, 0.1229, 0.5474], ["H", "2a", 0.1136, 0.9761, 0.7192], ["H", "2a", 0.1421, 0.8057, 0.47], ["H", "2a", 0.0984, 0.7336, 0.1634], ["H", "2a", 0.151, 0.8141, 0.2861], ["H", "2a", 0.2279, 0.5376, 0.8446], ["H", "2a", 0.278, 0.2586, 0.2008], ["H", "2a", 0.4202, 0.0903, 0.9283], ["H", "2a", 0.4612, 0.8922, 0.626], ["H", "2a", 0.4205, 0.8434, 0.1398], ["H", "2a", 0.4602, 0.9357, 0.2585], ["H", "2a", 0.5058, 0.2589, 0.0803], ["O", "2a", 0.0994, 0.7405, 0.7832], ["O", "2a", 0.2064, 0.2365, 0.7232], ["O", "2a", 0.1917, 0.5056, 0.3063], ["O", "2a", 0.3137, 0.6687, 0.6843], ["N", "2a", 0.236, 0.9146, 0.7069], ["N", "2a", 0.4803, 0.1007, 0.6916], ["Br", "2a", 0.3744, 0.0963, 0.447]], "relaxed_in": "r²SCAN+rVV10", "starting_structure": "a measured one from the Crystallography Open Database"}, "values": {"r²SCAN_gap_without_the_coupling_eV": 4.6, "r²SCAN_gap_with_the_coupling_eV": 4.6, "valence_top_at": "near k = (0.08, 0, 0.42)", "conduction_bottom_at": "zone-boundary point k = (0.5, 0, −0.5)", "valence_spin_splitting_meV": 5, "valence_spin_splitting_coefficient_α_eV_Å": "under 0.05", "conduction_spin_splitting_meV": 0, "conduction_spin_splitting_coefficient_α_eV_Å": "under 0.05"}, "ground_state": {"method": "r²SCAN+rVV10", "program": "dft", "energy_above_hull_meV_per_atom": 196, "magnetic_order": "none"}, "notes_on_the_results": {"notes": ["Without the coupling, neither edge is a threefold level that lies clear of the other bands, so no split-off energy is given.", "Spins at the valence edge: the band's two branches lie 5.1 meV apart. The edge lies 0.082 Å⁻¹ from the zone-boundary point k = (0, 0, 0.5), where time reversal makes them meet, and under 1 meV higher than the band there. Near that point they have no splitting that is linear in k, or one with a coefficient under 0.05 eV Å. The fit gives about 0.033, which is too small to be resolved here.", "Spins at the conduction edge: the band's two branches lie within 1 meV of each other. Near the zone-boundary point k = (0.5, 0, −0.5) they have no splitting that is linear in k, or one with a coefficient under 0.05 eV Å.", "The remaining notes are on the crystal's structure and ground state.", "Its volume ends 6% smaller than in the measured structure from which it began. The calculation leaves out thermal and zero-point expansion."]}, "run_times": {"this_property": ["r²SCAN single point, 2 runs (78 atoms): 15 s (16 k-points) and 30 s (60 k-points) on 16 vCPUs (Intel Xeon).", "r²SCAN single point with band energies, 3 runs (78 atoms, 16 k-points): from 26 s (bands at 10 k-points) to 67 s (bands at 63 k-points) on 16 vCPUs (Intel Xeon), summing to 2.5 min.", "r²SCAN+SOC single point with band energies (78 atoms, 16 k-points, with a search for the band edges over many further k-points): 5.2 min on 16 vCPUs (Intel Xeon).", "Together these used 2.2 vCPU-hours."]}}